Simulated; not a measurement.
{"formula": "LaMn6As4", "space_group": "P-6m2", "property": "relaxed structure and formation energy", "method": {"name": "r²SCAN", "program": "dft", "known_error": "On magnetic metals in our tests, it missed measured formation enthalpies by 0.08 eV per atom and volumes by 2% on average. Its competing phases and elements may have used any of our builds. Put on one zero, their energies agreed within 0.13 meV per atom in nine of ten, but about one magnetic run in fifty ended in another state."}, "notes": ["A learned potential took the relaxation's first steps, and DFT finished it. No distortion of lower symmetry was looked for, except any that an order of spins or orbitals brings, so the crystal may be unstable against one.", "The hull is built from a list of measured and predicted phases of these elements, in the same method. Most of those were relaxed by a learned potential and then loosely by DFT, which in a few left the potential's cell as it was.", "In our tests the cohesive energies of 22 transition metals missed by 0.4 eV per atom on average, and a compound carries its elements' errors in proportion.", "The states at the Fermi level are averaged over about 0.1 eV.", "A label such as Mn1 counts that element's sites, in the structure's order.", "Our list of phases has no other structure of this formula, so none was compared.", "r²SCAN can give a metal moments that are too large, or that the real one lacks, and can choose the wrong order.", "r²SCAN's large moments on Mn made several metals' volumes over 5% too large in our tests."], "caution": "Some of these results are doubtful; see the notes after them.", "values": {"formation_energy_eV_per_atom": -0.558, "energy_above_hull_meV_per_atom": 94, "cohesive_energy_eV_per_atom": 3.72, "band_gap_eV": 0.0, "states_at_fermi_level_per_eV_per_atom": 0.38, "unenhanced_sommerfeld_coefficient_mJ_per_K2_per_mol_of_atoms": 0.89, "density_g_per_cm3": 6.62, "volume_Å3_per_atom": 17.53, "magnetic_order": "ferrimagnetic", "kind_of_order_is_decided_in_this_method": true, "net_moment_μB_per_formula_unit": 0.75, "dimensions_of_bonding": 3, "is_polar": false, "nearest_neighbours_Å": {"Mn–As": 2.55, "La–As": 3.07}, "neighbours": {"La": "6 As at 3.07 Å, 6 Mn at 3.34 Å and 2 La at 3.92 Å [LaAs₆ trigonal prism; 6 more Mn at 3.80 Å]", "Mn1": "5 As (1 at 2.67 and 4 at 2.70 Å) and 6 Mn (2 at 2.91 and 4 at 3.05 Å)", "Mn2": "4 As (2 at 2.55 and 2 at 2.56 Å), 6 Mn (2 at 2.85 and 4 at 3.05 Å) and 2 La at 3.34 Å [MnAs₄ tetrahedron, angles 100 to 113°]", "As1": "9 Mn (6 at 2.56 and 3 at 2.67 Å)", "As2": "6 Mn (2 at 2.55 and 4 at 2.70 Å) and 2 La at 3.07 Å"}, "lowest_mixture_of_other_formulas": [{"formula": "Mn2As", "space_group": "P4/nmm", "share_of_atoms": 0.545, "formation_energy_eV_per_atom": -0.364, "structure_is_from": "the Materials Project"}, {"formula": "LaMn2As2", "space_group": "P-3m1", "share_of_atoms": 0.455, "formation_energy_eV_per_atom": -0.996, "structure_is_from": "our own calculations"}], "energy_above_that_mixture_meV_per_atom": 94}, "structure": {"cell": {"a": 7.537, "c": 3.919}, "sites": [["La", "1a", 0, 0, 0], ["Mn", "3j", 0.5378, 0.4622, 0], ["Mn", "3k", 0.2071, 0.7929, 0.5], ["As", "1c", "1/3", "2/3", 0], ["As", "3k", 0.8195, 0.1805, 0.5]], "relaxed_in": "r²SCAN", "before_relaxation": {"source": "a guess, made by putting other elements into a known structure and scaling its cell", "space_group": "P-6m2", "cell": {"a": 7.101, "c": 3.791}, "sites": [["La", "1a", 0, 0, 0], ["Mn", "3j", 0.5376, 0.4624, 0], ["Mn", "3k", 0.2016, 0.7984, 0.5], ["As", "1c", "1/3", "2/3", 0], ["As", "3k", 0.816, 0.184, 0.5]]}}, "notes_on_the_results": {"notes": ["Through its 6 As, La shares faces with 2 La, edges with 12 Mn, and corners with 12 Mn. Through its 5 As, Mn1 shares edges with 2 La and 8 Mn, and corners with 4 La and 12 Mn (Mn–As–Mn 120 to 132°). Through its 4 As, Mn2 shares edges with 2 La and 6 Mn, and corners with 14 Mn (Mn–As–Mn 100 to 142°).", "The formation energy is relative to double hcp La, antiferromagnetic δ-Mn (lower in r²SCAN than its usual form) and black As (not its usual form).", "A non-collinear magnetic order, of which none was calculated, is likely to be lower.", "In its magnetic order, a distortion strains the crystal by up to 0.4% and shifts atoms by up to 0.03 Å, which is averaged out in the structure that is given."]}, "run_times": {"relaxation_and_ground_state": ["The learned potential PET-OMat, first guess at the structure, which DFT may not use (11 atoms): 8 s on 4 vCPUs (Intel Xeon).", "r²SCAN single point, 4 runs (11 atoms, spin-polarised): from 20 s (96 k-points) to 37 s (360 k-points, light settings) on 4 vCPUs (AMD EPYC), summing to 1.9 min.", "r²SCAN single point, 15 runs (spin-polarised): from 11 s (11 atoms, 250 k-points, light settings) to 38 s (22 atoms, 180 k-points, light settings) on 16 vCPUs (AMD EPYC), summing to 5.2 min.", "r²SCAN relaxation, 4 runs (11 atoms, spin-polarised): from 18 s (250 k-points, 5 steps) to 40 s (270 k-points, 11 steps) on 16 vCPUs (AMD EPYC), summing to 2.0 min.", "r²SCAN single point with band energies (11 atoms, 480 k-points, bands at 205 k-points, spin-polarised): 51 s on 16 vCPUs (AMD EPYC).", "Together these used 2.3 vCPU-hours."]}}